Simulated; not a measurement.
{"formula": "B6O", "space_group": "R-3m", "property": "relaxed structure and ground state", "method": {"name": "r²SCAN0", "program": "dft", "in_general": "The crystal is relaxed with density functional theory in a plane-wave PAW code, using r²SCAN0, a hybrid of r²SCAN with a quarter of exact exchange, with spin. DFT starts from a learned potential's guess (PET-MAD or PET-OMat) where that lies near the starting structure, and from the starting structure too where the guess goes far. A few collinear magnetic orders are tried wherever a moment survives, and the relaxation keeps the starting symmetry unless such an order lowers it. All this is at 0 K, for perfectly ordered crystals, without zero-point energy, spin–orbit coupling, a Hubbard U or long-range dispersion forces. Here r²SCAN relaxes each crystal first and searches its magnetic orders. r²SCAN0 then relaxes it again on a coarser k-mesh, and its energy is corrected to the usual mesh by the change that r²SCAN shows between the two. In HSE06, where we tested it, that leaves an error of about 2 meV per atom in an insulator, and up to 20 in a metal. Where both functionals give a crystal no moments and a gap of over 0.15 eV, and r²SCAN shows that the coarser mesh displaces its structure, that is corrected in the same way."}, "structure": {"cell": {"a": 5.35, "c": 12.236}, "sites": [["B", "18h", 0.1105, 0.8895, 0.3876], ["B", "18h", 0.1578, 0.8422, 0.1404], ["O", "6c", 0, 0, 0.1222]], "relaxed_in": "r²SCAN0", "starting_structure": "a measured one from the Crystallography Open Database", "before_relaxation": {"space_group": "R-3m", "cell": {"a": 5.374, "c": 12.331}, "sites": [["B", "18h", 0.1123, 0.8877, 0.3877], ["B", "18h", 0.152, 0.848, 0.138], ["O", "6c", 0, 0, 0.125]]}}, "values": {"volume_Å3_per_atom": 7.22, "density_g_per_cm3": 2.66, "formation_energy_eV_per_atom": -0.771, "band_gap_eV": 3.66, "least_direct_gap_eV": 3.66, "magnetic_order": "none"}, "measured": ["Measured at an unlisted temperature: a = 5.374 Å and c = 12.331 Å (AIP Conference Proceedings 231, 201, 1991; COD 1540089). The relaxed volume is 1.6% smaller. In the measured cell, the relaxed fractional coordinates put every atom within 0.07 Å of its measured place."], "notes_on_the_results": {"notes": ["Relaxed B₆O: space group R-3m, 14 atoms in the primitive cell, 7.22 Å³ per atom, 2.66 g/cm³", "Neighbours: B1 has 6 B (1 at 1.69, 4 at 1.77 and 1 at 1.80 Å). B2 has 1 O at 1.48 Å and 5 B (2 at 1.75, 2 at 1.77 and 1 at 1.80 Å). O has 3 B at 1.48 Å.", "Formation energy: −0.771 eV per atom, from α-rhombohedral B (space group R-3m) and O₂ molecules.", "Magnetism: no moments.", "r²SCAN had relaxed the crystal to 7.31 Å³ per atom.", "Band gap (r²SCAN0): 3.66 eV, direct, at the zone-boundary point k = (0, 0, 1.5). On this structure r²SCAN's gap is 2.17 eV, and direct. Here k is in the reciprocal axes of the conventional cell."]}, "run_times": {"this_calculation": ["r²SCAN single point, 4 runs (14 atoms): from 4 s (4×4×4 k-mesh) to 8 s (432 k-points) on 4 vCPUs, summing to 25 s.", "r²SCAN relaxation (14 atoms, 108 k-points, 6 steps): 6 s on 4 vCPUs (Intel Xeon).", "r²SCAN0 relaxation (14 atoms, 4×4×4 k-mesh, 6 steps): 10 s on 16 vCPUs (AMD EPYC).", "r²SCAN single point with band energies, 2 runs (14 atoms, 108 k-points): 6 s (bands at 66 k-points) and 6 s (bands at 3 k-points) on 4 vCPUs (AMD EPYC).", "r²SCAN0 single point with band energies (14 atoms, 108 k-points, bands at 2 k-points): 10 s on 16 vCPUs (Intel Xeon).", "Together these used 8.2 vCPU-minutes."]}}